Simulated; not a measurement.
{"formula": "RaYbSi4N7", "space_group": "P6_3mc", "property": "effective masses", "method": {"name": "r²SCAN without spin–orbit coupling or phonons, as the bare bands' conductivity masses, averaged over each edge's carriers at 300 K", "program": "The DFT code and BoltzTraP2 26.3.1", "known_error": "We have no test on magnets or on bands as narrow as its electrons', whose masses depend strongly on the functional, and whose real carriers often hop as small polarons."}, "notes": ["A carrier's mass is the harmonic mean over directions.", "The distance to the next band is the least at one k-point, among the states within 0.1 eV of the edge.", "Spin–orbit coupling on its heavy atoms can change the masses markedly.", "The moments are held in their order, which a real crystal may have lost at 300 K. Another order, even of nearly the same energy, can halve or double a heavy mass.", "Values are capped at 50 mₑ. A heavier mass is only rough, and the interpolation's noise can make it far too light.", "The remaining notes are on the crystal's structure and ground state.", "Nearly all the compounds of Ra from which the hull is built are copies of like elements' compounds, so a missing competing phase is likelier than usual.", "r²SCAN binds trivalent Yb too weakly, by about 0.6 eV for each Yb atom beyond its usual error, and divalent YbCl₂ by 0.4, in our tests against measurement. It also puts Yb's filled 4f levels too high, which narrows the gap of a compound of divalent Yb or closes it.", "Beside the open 4f shell of trivalent Ce, Eu or Yb, the gap in r²SCAN usually opens at the 4f levels, and was 4 to 8 times too narrow in our tests on five oxides.", "r²SCAN can choose the wrong magnetic order, or give one to a crystal that really has none."], "caution": "Some of these results are doubtful; see the notes after them.", "values": {"electron_mass_mₑ": 38, "electron_masses_by_direction_mₑ": {"in the ab plane": 26, "along c": "over 50"}, "electron_density_of_states_mass_mₑ": 17, "effective_density_of_conduction_states_at_300_K_per_cm3": 1.8e+21, "distance_to_the_next_conduction_band_of_its_spin_eV": 0.0, "hole_mass_mₑ": 2.4, "hole_masses_by_direction_mₑ": {"in the ab plane": 11, "along c": 0.92}, "hole_density_of_states_mass_mₑ": 6.2, "effective_density_of_valence_states_at_300_K_per_cm3": 3.9e+20, "distance_to_the_next_valence_band_of_its_spin_eV": 0.0}, "structure": {"cell": {"a": 6.055, "c": 9.87}, "sites": [["Ra", "2b", "1/3", "2/3", 0], ["Yb", "2b", "1/3", "2/3", 0.3741], ["Si", "2a", 0, 0, 0.4523], ["Si", "6c", 0.1743, 0.8257, 0.6844], ["N", "2a", 0, 0, 0.261], ["N", "6c", 0.1533, 0.8467, 0.5117], ["N", "6c", 0.4881, 0.5119, 0.7378]], "relaxed_in": "r²SCAN", "starting_structure": "a guess, made by putting other elements into another crystal's structure, with its cell estimated from like compounds, by learned potentials and a fit to DFT's volumes"}, "ground_state": {"method": "r²SCAN", "program": "dft", "energy_above_hull_meV_per_atom": 0, "magnetic_order": "antiferromagnetic"}, "notes_on_the_results": {"notes": ["Electrons: 26.0 mₑ in the ab plane and 500 along c, with a harmonic mean of 38.0. Their density-of-states mass, with all bands and valleys, is 17.0 mₑ. Two bands of one spin meet at the edge, to within 5 meV.", "The gap of these bands, 0.48 eV, is well under HSE06's, 3.54, so their edges may be other states than the real ones, or have other shapes.", "The magnetic cell is twice as large as the crystal's primitive cell. That folds the bands, so the next band can be the same one, brought from another wavevector.", "The remaining notes are on the crystal's structure and ground state.", "The ground state's band edges weren't searched for again with spin–orbit coupling, so its gap with that may be too wide."]}, "run_times": {"this_property": ["r²SCAN single point with band energies, 8 runs (52 atoms, 60 k-points, spin-polarised): from 5.5 min (bands at 24 k-points) to 32 min (bands at 160 k-points) on 16 vCPUs (Intel Xeon), summing to 2.7 h.", "BoltzTraP2, band interpolation and Boltzmann transport (52 atoms, 18 bands, 393 irreducible k-points): 7 s on 4 vCPUs (AMD EPYC).", "Together these used 43 vCPU-hours."]}}